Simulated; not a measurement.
{"formula": "Ba4Pd3Ge", "space_group": "Pmm2", "property": "plasma frequency and Fermi velocity", "method": {"name": "r²SCAN", "program": "The DFT code and BoltzTraP2 26.3.1", "known_error": "In our tests on 28 metals, its plasma frequencies missed the measured ones by 13% in the median and were mostly too high, most of all in the magnets Fe and FeSn, at 1.7 and 2.6 times the measured."}, "notes": ["BoltzTraP2 interpolated the bands from 2520 irreducible k-points. The sums over the Fermi surface are at 300 K, without spin–orbit coupling. The plasma frequency is Drude's, unscreened. All electrons are taken to have one mean free path λ, which isn't calculated. Correlations that make electrons heavier are left out."], "values": {"plasma_frequency_eV": 2.06, "rms_fermi_velocity_1e5_m_per_s": 3.17, "resistivity_times_mean_free_path_1e-16_ohm_m2": 43.8, "lowest_plasma_frequency_eV": 1.11, "highest_plasma_frequency_eV": 2.84, "resistivity_times_mean_free_path_along_best_axis_1e-16_ohm_m2": 24.7, "resistivity_times_mean_free_path_along_worst_axis_1e-16_ohm_m2": 121}, "structure": {"cell": {"a": 4.741, "b": 4.705, "c": 11.392}, "sites": [["Ba", "1a", 0, 0, 0], ["Ba", "1b", 0, 0.5, 0.4986], ["Ba", "1c", 0.5, 0, 0.7113], ["Ba", "1d", 0.5, 0.5, 0.2201], ["Pd", "1a", 0, 0, 0.2953], ["Pd", "1b", 0, 0.5, 0.8145], ["Pd", "1c", 0.5, 0, 0.4237], ["Ge", "1d", 0.5, 0.5, 0.9041]], "relaxed_in": "r²SCAN", "starting_structure": "a calculated one from the Alexandria database"}, "ground_state": {"method": "r²SCAN", "program": "dft", "energy_above_hull_meV_per_atom": 53, "magnetic_order": "none"}, "notes_on_the_results": {"notes": ["The plasma frequency is 2.84 eV along a, 1.86 along b and 1.11 along c, with a root mean square of 2.06. On their own k-mesh, these sums have 0.52 states per eV and atom at the Fermi level.", "The resistivity times λ is 24.7 × 10⁻¹⁶ Ω m² along a, 50.6 along b and 121 along c, with a harmonic mean of 43.8."]}, "run_times": {"this_property": ["r²SCAN single point with band energies (8 atoms, 196 k-points, bands at 64 k-points): 30 s on 4 vCPUs (AMD EPYC).", "r²SCAN single point with band energies, 9 runs (8 atoms, 196 k-points): from 19 s (bands at 156 k-points) to 59 s (bands at 1,260 k-points) on 16 vCPUs (AMD EPYC), summing to 5.3 min.", "BoltzTraP2, band interpolation and Boltzmann transport, 5 runs (8 atoms, 5 bands): from 2 s (64 irreducible k-points) to 41 s (2,520 irreducible k-points) on 4 vCPUs, summing to 55 s.", "Together these used 91 vCPU-minutes."]}}